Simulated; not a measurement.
{"formula": "TiCo4Ir", "space_group": "F-43m", "property": "Bader charges", "method": {"name": "r²SCAN, with Bader's analysis of the density", "program": "our DFT code", "known_error": "In our tests on over 100 crystals, our DFT code's and VASP's mean charges of an element differed by 0.01 e in the median, and by about 0.3 e at most, in perchlorates, where our DFT code's match a calculation with all the electrons."}, "notes": ["A Bader charge is not an oxidation state: in a salt it's usually smaller, and in an alloy it also counts how the atoms share the space.", "Our own script averages the atoms' charges, and gives any maximum of the density on a bond between two like atoms of a non-metal or metalloid to those atoms.", "Electrons between the atoms, as in an electride, count as an atom's unless the density has a maximum there.", "The values leave out spin–orbit coupling.", "The remaining notes are on the crystal's structure and ground state.", "r²SCAN puts the magnetic metals Cr, Fe and Co too low in energy beside many of their compounds, so one that has been made can seem unstable, most of all where that element is among its competing phases.", "r²SCAN can give a metal moments that are too large, or that the real one lacks, and can choose the wrong order."], "structure": {"cell": {"a": 6.624}, "sites": [["Ti", "4a", 0, 0, 0], ["Co", "16e", 0.6251, 0.6251, 0.6251], ["Ir", "4c", 0.25, 0.25, 0.25]], "relaxed_in": "r²SCAN", "starting_structure": "a calculated one from the Alexandria database"}, "values": {"mean_charges_e": {"Ti": 1.51, "Co": -0.11, "Ir": -1.08}, "mean_basin_volumes_Å3": {"Ti": 9.3, "Co": 11.0, "Ir": 19.3}}, "ground_state": {"method": "r²SCAN", "program": "our DFT code", "energy_above_hull_meV_per_atom": 73, "magnetic_order": "ferrimagnetic"}, "run_times": {"this_property": ["Our DFT code, r²SCAN single point with Bader charges (6 atoms, 11×11×11 k-mesh, spin-polarised): 44 s on 4 vCPUs (AMD EPYC)."]}}